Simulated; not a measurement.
{"formula": "MnGaO3", "space_group": "Cmcm", "property": "effective masses", "method": {"name": "r²SCAN+U without spin–orbit coupling or phonons, as the bare bands' conductivity masses, averaged over each edge's carriers at 300 K", "program": "The DFT code and BoltzTraP2 26.3.1"}, "notes": ["A carrier's mass is the harmonic mean over directions.", "The distance to the next band is the least at one k-point, among the states within 0.1 eV of the edge.", "The moments are held in their order, which a real crystal may have lost at 300 K. Another order, even of nearly the same energy, can halve or double a heavy mass.", "The magnetic cell is 4 times as large as the crystal's primitive cell. That folds the bands, so the next band can be the same one, brought from another wavevector.", "These masses can depend strongly on the U, and with the same U two codes differed by a quarter in one of our tests. Real carriers in such a crystal may hop as small polarons, which are left out.", "The remaining notes are on the crystal's structure and ground state.", "In our tests on oxides, the gap in r²SCAN with a U missed measured ones by 0.5 eV on average, and was about as often too wide as too narrow.", "r²SCAN+U can choose the wrong magnetic order, or give one to a crystal that really has none.", "With a U, an order of the d orbitals can distort a crystal far more than it really does."], "caution": "Some of these results are doubtful; see the notes after them.", "values": {"electron_mass_mₑ": 1.5, "electron_masses_by_direction_mₑ": {"along a": 0.84, "along c": 1.4, "along b": 7.2}, "electron_density_of_states_mass_mₑ": 2.0, "effective_density_of_conduction_states_at_300_K_per_cm3": 7.1e+19, "distance_to_the_next_conduction_band_of_its_spin_eV": 0.12, "hole_mass_mₑ": 4.1, "hole_masses_by_direction_mₑ": {"along b": 2.9, "along a": 2.9, "along c": 26}, "hole_density_of_states_mass_mₑ": 4.8, "effective_density_of_valence_states_at_300_K_per_cm3": 2.7e+20, "distance_to_the_next_valence_band_of_its_spin_eV": 0.0}, "structure": {"cell": {"a": 3.017, "b": 5.866, "c": 11.868}, "sites": [["Mn", "4a", 0, 0, 0], ["Ga", "4c", 0, 0.3771, 0.25], ["O", "4c", 0, 0.0584, 0.25], ["O", "8f", 0, 0.3657, 0.0826]], "relaxed_in": "r²SCAN+U (U = 1.7 eV on Mn)", "starting_structure": "a calculated one from the Alexandria database"}, "ground_state": {"method": "r²SCAN+U", "program": "dft", "energy_above_hull_meV_per_atom": 47, "magnetic_order": "antiferromagnetic"}, "notes_on_the_results": {"notes": ["The gap of these bands, 1.58 eV, is well under HSE06's, 3.02, but HSE06 can overstate the gaps of such compounds, so either may be the nearer.", "The remaining notes are on the crystal's structure and ground state.", "The crystal's relaxation began in space group P6_3/mmc with 10 atoms in the primitive cell, and didn't keep that symmetry.", "Against the structure on which the magnetic orders were first compared, the lowest one's relaxation strains the crystal by up to 6.2% and shifts atoms by up to 0.32 Å."], "on_the_method": {"known_error": "We have no test on magnets or on bands as narrow as its holes', whose masses depend strongly on the functional and the U, and whose real carriers often hop as small polarons."}}, "run_times": {"this_property": ["r²SCAN+U single point with band energies, 6 runs (40 atoms, 100 k-points, spin-polarised): from 41 s (bands at 36 k-points) to 4.8 min (bands at 320 k-points) on 16 vCPUs (Intel Xeon), summing to 16 min.", "BoltzTraP2, band interpolation and Boltzmann transport (40 atoms, 16 bands, 493 irreducible k-points): 15 s on 4 vCPUs (AMD EPYC).", "Together these used 4.3 vCPU-hours."]}}